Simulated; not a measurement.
{"formula": "Ti4AgIn3", "space_group": "I4/mmm", "property": "plasma frequency and Fermi velocity", "method": {"name": "r²SCAN", "program": "The DFT code and BoltzTraP2 26.3.1", "known_error": "In our tests on 28 metals, its plasma frequencies missed the measured ones by 13% in the median and were mostly too high, most of all in the magnets Fe and FeSn, at 1.7 and 2.6 times the measured."}, "notes": ["BoltzTraP2 interpolated the bands from 157 irreducible k-points. The sums over the Fermi surface are at 300 K, without spin–orbit coupling. The plasma frequency is Drude's, unscreened. All electrons are taken to have one mean free path λ, which isn't calculated. Correlations that make electrons heavier are left out.", "These are the figures of the magnetic order that is given, and can change much with that order.", "The remaining notes are on the crystal's structure and ground state.", "r²SCAN can give a metal moments that are too large, or that the real one lacks, and can choose the wrong order."], "structure": {"cell": {"a": 4.162, "c": 17.341}, "sites": [["Ti", "8g", 0, 0.5, 0.1224], ["Ag", "2a", 0, 0, 0], ["In", "2b", 0, 0, 0.5], ["In", "4e", 0, 0, 0.2498]], "relaxed_in": "r²SCAN", "starting_structure": "a calculated one from the Alexandria database"}, "values": {"plasma_frequency_eV": 2.61, "rms_fermi_velocity_1e5_m_per_s": 3.78, "resistivity_times_mean_free_path_1e-16_ohm_m2": 28.9, "lowest_plasma_frequency_eV": 1.24, "highest_plasma_frequency_eV": 3.07, "resistivity_times_mean_free_path_along_best_axis_1e-16_ohm_m2": 21.3, "resistivity_times_mean_free_path_along_worst_axis_1e-16_ohm_m2": 102}, "ground_state": {"method": "r²SCAN", "program": "dft", "energy_above_hull_meV_per_atom": 0, "magnetic_order": "antiferromagnetic"}, "notes_on_the_results": {"notes": ["The plasma frequency is 3.07 eV in the ab plane and 1.24 along c, with a root mean square of 2.61. On their own k-mesh, these sums have 0.34 states per eV and atom at the Fermi level.", "The resistivity times λ is 21.3 × 10⁻¹⁶ Ω m² in the ab plane and 102 along c, with a harmonic mean of 28.9."]}, "run_times": {"this_property": ["r²SCAN single point with band energies, 3 runs (8 atoms, 576 k-points, spin-polarised): from 13 s (bands at 60 k-points) to 38 s (bands at 320 k-points) on 16 vCPUs (AMD EPYC), summing to 75 s.", "BoltzTraP2, band interpolation and Boltzmann transport, 2 runs (8 atoms, 14 bands): 4 s (60 irreducible k-points) and 4 s (157 irreducible k-points) on 4 vCPUs (AMD EPYC).", "Together these used 21 vCPU-minutes."]}}